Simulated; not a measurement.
{"formula": "C24H24BN", "space_group": "I-42m", "property": "orbital make-up of the electronic states", "method": {"name": "r²SCAN+rVV10, with Löwdin's projections of the states", "program": "our DFT code", "known_error": "In our tests on 61 crystals, our DFT code and VASP agreed within 0.05 eV on a centre and 1 point on a share nine times in ten, but another choice of orbitals often changes a share by 10 to 60% of itself, and typically moves a centre by 0.1 eV, or by 0.3 for an early metal's d and 0.7 for a metal's p."}, "notes": ["Our DFT code projects the states on free atoms' orbitals, made orthogonal by Löwdin's method, and our own script averages over energy, so counts and shares are approximate.", "A shell's centre is the mean energy of the middle 80% of its filled states, over all its element's atoms, and its marks are the means around their 10% and 90% points. Its count includes its share of the bonds, so a formally empty shell has one too.", "What a shell has below the lowest energy that is counted, as in the 2s bands of N, O and F, is left out, so its count can be short.", "Energies are from the valence-band top, and states are counted down to −12 eV. A shell may have gaps between its marks, so its centre is a mean and needn't be a level. Weight in a distant band can pull a mark far out, and the centre too.", "The shares of the highest filled and the lowest empty state are means over any states that are degenerate with them. Those within 0.3 eV can differ, since a flatter band nearby can outweigh that state.", "The rest of the states lies in shells that aren't named, such as most elements' outer s, or in no orbital, as between the atoms.", "The remaining notes are on the crystal's structure and ground state.", "In a crystal of molecules, the gap in r²SCAN+rVV10 was typically 35 to 45% narrower than by G₀W₀ in our tests."], "values": {"filled_shells": {"C 2p": {"electrons_per_atom": 2.9, "centre_eV": -3.99, "lower_mark_eV": -8.8, "upper_mark_eV": -0.6}, "H 1s": {"electrons_per_atom": 0.7, "centre_eV": -5.73, "lower_mark_eV": -9.3, "upper_mark_eV": -2.5}, "B 2p": {"electrons_per_atom": 2.1, "centre_eV": -2.37, "lower_mark_eV": -7.5, "upper_mark_eV": -0.4}, "N 2p": {"electrons_per_atom": 4.2, "centre_eV": -8.56, "lower_mark_eV": -8.7, "upper_mark_eV": -7.4}}, "shares_within_0.3_eV_of_the_valence_band_top_percent": {"C 2p": 91, "B 2p": 4, "H 1s": 2, "the rest": 3}, "shares_within_0.3_eV_of_the_conduction_band_bottom_percent": {"C 2p": 88, "H 1s": 2, "the rest": 10}, "shares_of_the_highest_filled_state_percent": {"C 2p": 91, "B 2p": 5, "H 1s": 2, "the rest": 3}, "shares_of_the_lowest_empty_state_percent": {"C 2p": 83, "H 1s": 4, "the rest": 13}}, "structure": {"cell": {"a": 11.035, "c": 7.994}, "sites": [["C", "8i", 0.0824, 0.0824, 0.1265], ["C", "8i", 0.2104, 0.2104, 0.3808], ["C", "16j", 0.0398, 0.1925, 0.1925], ["C", "16j", 0.1021, 0.2557, 0.3166], ["H", "8i", 0.0533, 0.0533, 0.4255], ["H", "8i", 0.2422, 0.2422, 0.98], ["H", "16j", 0.0458, 0.2286, 0.8518], ["H", "16j", 0.065, 0.3397, 0.3654], ["B", "2a", 0, 0, 0], ["N", "2b", 0, 0, 0.5]], "relaxed_in": "r²SCAN+rVV10", "starting_structure": "a measured one from the Crystallography Open Database"}, "ground_state": {"method": "r²SCAN+rVV10", "program": "our DFT code", "energy_above_hull_meV_per_atom": 188, "magnetic_order": "none"}, "run_times": {"this_property": ["Our DFT code, r²SCAN+rVV10 single point with density of states (50 atoms, 4×4×4 k-mesh, 9×9×9 k-mesh for the density of states): 76 s on 16 vCPUs (AMD EPYC)."]}}